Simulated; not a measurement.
{"material": "amorphous SiO₂/largely crystalline HfO₂ with an oxide layer of 75% Sn and 25% Ti", "family": "dipole layers between amorphous silica and largely crystalline hafnia", "design": {"dopant": "Ti", "codopant": "Sn", "share": 75}, "added_cations_1e14_per_cm2": {"Sn": 5.44, "Ti": 1.81}, "method": "Learned potentials made this structure. NEP89 quenched the two films, and PET-MAD relaxed them, and then, with every mass set to 25 u, melted the middle of the stack at 5000 K, held it at 3200 K for 4.5 ps, cooled it to 1400 K in 9 ps and then to 100 K, and relaxed it. r²SCAN at 500 eV (PAW, Γ point, dipole correction) then relaxed it for up to 12 steps, towards 0.12 eV/Å. Atoms tagged 0 stayed where the potentials put them, and those tagged 2 moved as one body. The undoped stacks' and crystalline oxides' values were calculated beforehand in the DFT code, with the same PAW files. A threshold shift is the vacuum step of a blank, which is the same stack with a layer of HfO₂, less this stack's.", "check_against_measurements": "This method missed its check: for six elements, differences between mean shifts were 0.32 V off, where 0.25 was allowed and predicting no change gives 0.44. That supports a large change's direction, and not its size. The other quantities are unchecked. No measured shift was compared for Sn. Measured with Ti alone, in other stacks: about +0.25 V for 1 nm of its oxide (Maeng et al., Applied Physics Letters 96, 082905, 2010).", "limits": "There is no silicon channel, gate metal or fixed charge, and the layer was put at the interface by hand. The potentials have no explicit long-range electrostatics. PET-MAD's energies favour large dipoles more than r²SCAN's do, so it probably exaggerates differences between layers. The slab's free faces can set its gap. The melt's height is fixed by an assumed volume for each oxide, which the added thickness mostly repeats.", "note": "This is one small glass. Its step scatters from glass to glass by 0.6 to 1.2 V, depending on the layer, so only the mean of many is a prediction. A state's shares are as the DFT code divides it among the atoms, and another division would give other shares.", "zero_of_the_shifts": "The blank only adds HfO₂ to HfO₂, which should shift nothing, yet its vacuum step lies 0.26 ± 0.05 V from that of the stack with no layer, for an unknown cause. So the zero of these shifts is unsure by about that much, and those from the blank were mostly more negative than the measured ones. This layer's mean shift is negative from the blank and positive from the stack with no layer, so the calculation doesn't show which way it moves a threshold.", "threshold_shift_of_all_cells_V": {"mean": -0.177, "standard_error": 0.064, "cells": 120, "mean_from_the_stack_with_no_layer": 0.059}, "r2SCAN": {"vacuum_step_hafnia_less_silica_eV": -2.05, "slab_gap_eV": 3.011, "highest_filled_state_shares": {"O": 0.96, "Si": 0.0, "Hf": 0.03, "Sn": 0.01, "Ti": 0.0}, "lowest_empty_state_shares": {"O": 0.57, "Si": 0.01, "Hf": 0.08, "Sn": 0.31, "Ti": 0.03}, "threshold_shift_V": 1.302, "largest_force_left_eV_per_angstrom": 0.103, "dopants": {"Sn": {"effective_coordination_number": 4.72, "oxygen_bond_angstrom": 2.028, "share_of_its_oxygens_on_Si": 0.23, "share_of_its_oxygens_on_Hf": 0.77}, "Ti": {"effective_coordination_number": 4.61, "oxygen_bond_angstrom": 1.872, "share_of_its_oxygens_on_Si": 0.44, "share_of_its_oxygens_on_Hf": 0.67}}, "Si_O_Si_bridges": 41, "oxygens_on_one_Si": 14, "O_O_bonds": 0}, "structure_from_the_learned_potentials": {"cell_angstrom": [10.5, 10.5, 29.0], "elements": "O Si Si O Si Si O O O O O O O O Si Si O Si O O Si O Si O O O O O O O O O Si Si Si Si O Si O O O O O O O O O Si Si Si O O Si O Si Si Si O O Si O Si O O O O O O O O Si O O O O Hf O Hf Hf O O Hf O O Hf O O O O O O O O O Hf O O O O Hf Hf O Hf Hf Hf O O Hf O Hf O O Hf Hf Hf O Hf O Hf Hf O Hf O O O O O O O O O O O O Hf O O Hf O O Hf Hf O O O O O Sn Sn O O O O Ti O O Sn Sn O O O O Ti O Sn O Sn O", "tags": "001111010100100111101010100001111000001110011111100001000101111000001001212112212111211222221112121212211222212222211212111111122121111222211212111111111111111111111111", "positions_angstrom": [[3.792, 8.636, 7.739], [7.759, 6.128, 6.006], [9.677, 1.254, 9.601], [5.447, 9.377, 12.53], [0.074, 8.723, 9.031], [2.187, 9.329, 11.057], [2.529, 9.743, 5.81], [4.168, 4.915, 9.906], [0.84, 8.974, 7.613], [9.618, 7.432, 8.949], [9.82, 1.981, 8.142], [0.315, 0.647, 6.122], [1.159, 8.445, 10.198], [5.934, 2.507, 5.716], [5.158, 8.145, 8.48], [2.544, 4.208, 16.7], [7.449, 4.378, 12.161], [3.194, 1.127, 9.167], [6.746, 1.095, 12.666], [5.305, 6.587, 8.098], [1.919, 0.802, 13.246], [7.894, 6.068, 7.617], [4.414, 3.437, 10.579], [7.062, 10.428, 5.67], [5.842, 2.822, 10.053], [6.581, 5.103, 5.558], [7.075, 1.338, 7.868], [5.059, 8.904, 5.433], [7.426, 7.683, 5.597], [5.182, 8.236, 10.074], [3.203, 8.284, 11.763], [6.161, 0.221, 10.206], [8.785, 5.131, 11.626], [0.003, 4.905, 6.145], [1.467, 10.311, 6.895], [2.9, 5.617, 5.939], [6.392, 8.9, 7.738], [5.436, 4.038, 6.023], [1.252, 2.259, 13.018], [5.458, 6.834, 12.278], [8.263, 1.369, 10.411], [0.161, 3.307, 5.992], [8.515, 2.015, 5.819], [4.514, 3.757, 12.177], [1.393, 10.225, 12.14], [0.128, 1.987, 10.701], [3.161, 2.47, 10.135], [7.346, 0.345, 11.321], [6.064, 1.464, 9.145], [7.073, 1.446, 6.249], [10.377, 5.223, 7.744], [4.625, 1.343, 8.447], [3.629, 8.592, 6.103], [8.811, 5.135, 9.981], [6.535, 8.962, 6.099], [9.963, 1.967, 6.522], [4.356, 5.309, 8.363], [1.756, 0.14, 14.697], [9.2, 5.596, 5.424], [10.376, 2.594, 12.217], [3.063, 10.337, 10.128], [4.807, 8.172, 11.65], [9.886, 10.159, 9.381], [1.372, 5.433, 5.471], [4.016, 4.548, 5.352], [2.956, 5.472, 7.564], [5.168, 4.098, 7.638], [2.117, 0.875, 7.968], [8.862, 0.989, 16.274], [3.246, 7.139, 5.531], [9.157, 5.873, 8.597], [8.11, 9.495, 11.783], [4.384, 7.431, 23.648], [6.104, 3.316, 17.665], [0.886, 10.245, 23.603], [2.535, 9.747, 19.362], [2.18, 7.488, 14.486], [0.886, 3.625, 22.113], [4.386, 8.877, 22.126], [7.73, 3.83, 19.986], [6.138, 5.04, 21.632], [2.381, 5.873, 19.628], [7.469, 9.903, 14.9], [0.383, 6.339, 19.168], [4.385, 3.624, 22.115], [5.985, 9.222, 17.775], [9.698, 2.442, 18.837], [6.138, 10.29, 21.642], [0.885, 4.99, 23.588], [7.883, 10.244, 23.603], [7.888, 4.991, 23.588], [2.636, 5.039, 21.632], [4.322, 3.61, 19.979], [8.733, 4.571, 17.548], [9.377, 9.383, 16.173], [7.883, 2.187, 23.644], [8.329, 6.315, 19.575], [7.883, 7.431, 23.647], [9.314, 5.884, 15.064], [6.135, 6.286, 23.218], [4.726, 7.547, 18.352], [4.384, 2.185, 23.646], [0.886, 8.878, 22.128], [7.876, 1.516, 14.503], [8.125, 2.535, 17.592], [2.636, 2.51, 21.831], [9.636, 7.764, 21.837], [7.886, 8.878, 22.127], [9.634, 10.29, 21.646], [5.965, 4.766, 19.382], [6.135, 7.764, 21.835], [2.635, 10.291, 21.644], [9.635, 6.285, 23.218], [9.634, 1.043, 23.227], [2.635, 6.286, 23.218], [0.642, 8.998, 20.052], [7.788, 5.907, 16.262], [0.886, 2.187, 23.643], [9.741, 0.56, 19.641], [6.135, 1.039, 23.225], [3.858, 3.818, 15.804], [9.591, 4.693, 19.429], [3.035, 5.182, 17.923], [4.572, 8.997, 19.946], [1.161, 3.954, 19.969], [4.54, 6.196, 19.846], [7.996, 9.182, 20.042], [9.634, 2.512, 21.833], [4.39, 10.243, 23.6], [6.1, 4.938, 14.877], [4.386, 4.99, 23.588], [9.749, 8.538, 14.347], [2.722, 7.715, 18.847], [9.715, 9.777, 18.155], [2.546, 9.082, 15.702], [9.636, 5.039, 21.631], [6.134, 2.511, 21.832], [7.884, 3.626, 22.114], [2.636, 7.765, 21.836], [4.093, 0.909, 19.372], [2.692, 2.427, 19.328], [2.635, 1.041, 23.226], [6.138, 6.085, 17.756], [0.886, 7.431, 23.647], [3.522, 1.05, 12.914], [9.242, 1.885, 13.147], [5.73, 1.785, 14.846], [5.795, 5.044, 12.919], [8.161, 8.182, 13.265], [8.47, 7.741, 17.022], [2.617, 9.996, 17.47], [0.649, 8.322, 16.439], [2.216, 2.817, 17.489], [5.604, 3.364, 15.84], [1.282, 0.988, 19.65], [8.786, 6.643, 12.19], [6.014, 10.426, 19.487], [9.43, 7.908, 19.158], [6.919, 7.382, 14.741], [7.533, 1.112, 19.023], [7.678, 3.157, 15.632], [4.251, 7.815, 16.381], [5.056, 0.455, 13.494], [4.459, 9.931, 14.935], [5.91, 8.828, 15.763], [1.345, 4.914, 15.91], [0.604, 6.65, 15.203], [10.049, 4.193, 12.096]]}, "structure_after_r2SCAN": {"cell_angstrom": [10.5, 10.5, 29.0], "elements": "O Si Si O Si Si O O O O O O O O Si Si O Si O O Si O Si O O O O O O O O O Si Si Si Si O Si O O O O O O O O O Si Si Si O O Si O Si Si Si O O Si O Si O O O O O O O O Si O O O O Hf O Hf Hf O O Hf O O Hf O O O O O O O O O Hf O O O O Hf Hf O Hf Hf Hf O O Hf O Hf O O Hf Hf Hf O Hf O Hf Hf O Hf O O O O O O O O O O O O Hf O O Hf O O Hf Hf O O O O O Sn Sn O O O O Ti O O Sn Sn O O O O Ti O Sn O Sn O", "tags": "001111010100100111101010100001111000001110011111100001000101111000001001212112212111211222221112121212211222212222211212111111122121111222211212111111111111111111111111", "positions_angstrom": [[3.792, 8.636, 7.739], [7.759, 6.128, 6.006], [9.764, 1.234, 9.573], [5.594, 9.296, 12.495], [0.099, 8.695, 9.031], [2.236, 9.31, 11.008], [2.529, 9.743, 5.81], [4.175, 4.905, 9.906], [0.84, 8.974, 7.613], [9.618, 7.422, 8.973], [9.82, 1.981, 8.142], [0.315, 0.647, 6.122], [1.202, 8.406, 10.179], [5.934, 2.507, 5.716], [5.158, 8.145, 8.48], [2.804, 4.117, 16.4], [7.554, 4.375, 12.142], [3.197, 1.129, 9.159], [6.898, 1.032, 12.567], [5.305, 6.587, 8.098], [2.063, 0.773, 13.159], [7.894, 6.068, 7.617], [4.432, 3.429, 10.571], [7.062, 10.428, 5.67], [5.862, 2.813, 10.05], [6.581, 5.103, 5.558], [7.075, 1.338, 7.868], [5.059, 8.904, 5.433], [7.426, 7.683, 5.597], [5.236, 8.251, 10.061], [3.268, 8.305, 11.737], [6.235, 0.213, 10.151], [8.899, 5.06, 11.554], [0.003, 4.905, 6.145], [1.467, 10.311, 6.895], [2.9, 5.617, 5.939], [6.392, 8.9, 7.738], [5.436, 4.038, 6.023], [1.425, 2.25, 12.956], [5.446, 6.757, 12.202], [8.365, 1.384, 10.382], [0.161, 3.307, 5.992], [8.515, 2.015, 5.819], [4.583, 3.723, 12.173], [1.446, 10.225, 12.078], [0.291, 1.941, 10.614], [3.178, 2.458, 10.144], [7.464, 0.301, 11.206], [6.065, 1.472, 9.126], [7.073, 1.446, 6.249], [10.377, 5.223, 7.744], [4.625, 1.343, 8.447], [3.629, 8.592, 6.103], [8.839, 5.039, 9.924], [6.535, 8.962, 6.099], [9.963, 1.967, 6.522], [4.356, 5.309, 8.363], [1.931, 0.06, 14.592], [9.2, 5.596, 5.424], [10.559, 2.551, 12.119], [3.107, 10.313, 10.082], [4.863, 8.138, 11.622], [9.93, 10.137, 9.376], [1.372, 5.433, 5.471], [4.016, 4.548, 5.352], [2.956, 5.472, 7.564], [5.168, 4.098, 7.638], [2.117, 0.875, 7.968], [9.092, 0.912, 16.064], [3.246, 7.139, 5.531], [9.157, 5.873, 8.597], [8.233, 9.44, 11.608], [4.694, 7.321, 23.346], [6.344, 3.221, 17.476], [1.196, 10.135, 23.301], [2.837, 9.622, 19.093], [2.44, 7.402, 14.238], [1.196, 3.515, 21.811], [4.696, 8.767, 21.824], [8.041, 3.723, 19.678], [6.448, 4.93, 21.329], [2.694, 5.764, 19.331], [7.754, 9.797, 14.674], [0.69, 6.24, 18.86], [4.695, 3.514, 21.813], [6.284, 9.124, 17.491], [10.011, 2.349, 18.56], [6.447, 10.18, 21.339], [1.195, 4.881, 23.286], [8.193, 10.134, 23.3], [8.198, 4.882, 23.286], [2.946, 4.929, 21.33], [4.604, 3.526, 19.692], [9.028, 4.491, 17.282], [9.672, 9.321, 15.912], [8.193, 2.077, 23.342], [8.654, 6.221, 19.311], [8.193, 7.322, 23.344], [9.578, 5.786, 14.785], [6.444, 6.177, 22.916], [5.024, 7.437, 18.058], [4.693, 2.075, 23.344], [1.196, 8.768, 21.826], [8.077, 1.451, 14.338], [8.399, 2.468, 17.386], [2.946, 2.4, 21.529], [9.946, 7.654, 21.534], [8.195, 8.768, 21.825], [9.944, 10.181, 21.344], [6.266, 4.684, 19.118], [6.444, 7.654, 21.533], [2.944, 10.181, 21.342], [9.944, 6.175, 22.916], [9.944, 0.933, 22.925], [2.945, 6.176, 22.916], [0.946, 8.885, 19.755], [8.055, 5.787, 15.985], [1.195, 2.077, 23.34], [10.066, 0.466, 19.36], [6.444, 0.929, 22.923], [4.095, 3.732, 15.473], [9.917, 4.602, 19.135], [3.337, 5.075, 17.622], [4.877, 8.891, 19.652], [1.478, 3.854, 19.666], [4.831, 6.103, 19.567], [8.292, 9.068, 19.735], [9.944, 2.402, 21.53], [4.699, 10.133, 23.298], [6.332, 4.907, 14.784], [4.696, 4.88, 23.286], [10.032, 8.442, 14.098], [3.025, 7.604, 18.543], [10.026, 9.699, 17.874], [2.811, 8.975, 15.49], [9.946, 4.929, 21.328], [6.443, 2.401, 21.53], [8.194, 3.516, 21.811], [2.946, 7.655, 21.534], [4.42, 0.813, 19.067], [3.0, 2.318, 19.016], [2.945, 0.932, 22.924], [6.458, 6.003, 17.511], [1.195, 7.321, 23.345], [3.662, 0.983, 12.786], [9.446, 1.767, 13.004], [5.953, 1.696, 14.732], [5.878, 5.015, 12.861], [8.402, 8.141, 13.066], [8.781, 7.65, 16.756], [2.902, 9.922, 17.224], [0.919, 8.206, 16.213], [2.493, 2.72, 17.186], [5.836, 3.287, 15.678], [1.591, 0.89, 19.365], [8.984, 6.599, 12.018], [6.313, 10.321, 19.195], [9.722, 7.809, 18.822], [7.174, 7.289, 14.496], [7.828, 1.011, 18.77], [7.905, 3.109, 15.433], [4.542, 7.698, 16.089], [5.21, 0.422, 13.376], [4.688, 9.921, 14.844], [6.176, 8.742, 15.49], [1.596, 4.847, 15.649], [0.85, 6.575, 14.928], [10.165, 4.128, 12.012]]}, "run_times": ["melt and quench of 2 cells with the learned potential PET-MAD, 64 runs (168 atoms): 2,033 to 5,583 s each on 4 vCPUs (AMD EPYC, Intel Xeon).", "r²SCAN relaxation, 127 runs (168 atoms): 109 to 1,089 s each on 16 vCPUs (AMD EPYC, Intel Xeon).", "HSE06 single point, 3 runs (168 atoms): 490 to 1,494 s each on 16 vCPUs (AMD EPYC, Intel Xeon)."]}